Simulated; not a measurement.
{"formula": "TaRu5", "space_group": "Cmmm", "property": "relaxed structure and formation energy", "method": {"name": "r²SCAN", "program": "dft", "known_error": "On alloys and other crystals with few anions or none in our tests, it missed measured formation enthalpies by 0.05 eV per atom and volumes by 1.5% on average. Its competing phases and elements may have used any of our builds. Put on one zero, their energies agreed within 0.13 meV per atom in nine of ten, but about one magnetic run in fifty ended in another state."}, "notes": ["A learned potential took the relaxation's first steps, and DFT finished it. No distortion of lower symmetry was looked for, except any that an order of spins or orbitals brings, so the crystal may be unstable against one.", "The values with spin–orbit coupling rest on a further run, with no atom moved. All the others leave it out.", "The hull is built from a list of measured and predicted phases of these elements, in the same method. Most of those were relaxed by a learned potential and then loosely by DFT, which in a few left the potential's cell as it was.", "In our tests the cohesive energies of 22 transition metals missed by 0.4 eV per atom on average, and a compound carries its elements' errors in proportion.", "The states at the Fermi level are averaged over about 0.1 eV.", "A label such as Ru1 counts that element's sites, in the structure's order.", "The formation energy is relative to bcc Ta and hcp Ru."], "caution": "Some of these results are doubtful; see the notes after them.", "values": {"formation_energy_eV_per_atom": -0.097, "energy_above_hull_meV_per_atom": 82, "cohesive_energy_eV_per_atom": 6.67, "band_gap_eV": 0.0, "states_at_fermi_level_per_eV_per_atom": 0.92, "unenhanced_sommerfeld_coefficient_mJ_per_K2_per_mol_of_atoms": 2.17, "density_g_per_cm3": 13.32, "volume_Å3_per_atom": 14.26, "magnetic_order": "none", "formation_energy_with_spin_orbit_eV_per_atom": -0.1, "band_gap_with_spin_orbit_eV": 0.0, "states_at_fermi_level_with_spin_orbit_per_eV_per_atom": 0.92, "dimensions_of_bonding": 3, "is_polar": false, "nearest_neighbours_Å": {"Ru–Ru": 2.6, "Ta–Ru": 2.7}, "neighbours": {"Ta": "12 Ru (4 at 2.70, 4 at 2.78 and 4 at 2.81 Å) [cuboctahedron]", "Ru1": "4 Ta at 2.70 Å and 8 Ru (4 at 2.79 and 4 at 2.80 Å) [cuboctahedron]", "Ru2": "10 Ru at 2.60 to 2.80 Å and 2 Ta at 2.81 Å [cuboctahedron]", "Ru3": "10 Ru at 2.61 to 2.79 Å and 2 Ta at 2.78 Å [cuboctahedron]"}, "shortest_distances_of_other_pairs_Å": {"Ta–Ta": 3.81}, "lowest_mixture_of_other_formulas": [{"formula": "Ru", "share_of_atoms": 0.556}, {"formula": "Ta3Ru5", "space_group": "Pbam", "share_of_atoms": 0.444, "formation_energy_eV_per_atom": -0.401, "structure_is_by_analogy": true}], "energy_above_that_mixture_meV_per_atom": 82}, "structure": {"cell": {"a": 3.827, "b": 11.747, "c": 3.807}, "sites": [["Ta", "2a", 0, 0, 0], ["Ru", "2c", 0.5, 0, 0.5], ["Ru", "4i", 0, 0.3251, 0], ["Ru", "4j", 0, 0.173, 0.5]], "relaxed_in": "r²SCAN", "before_relaxation": {"source": "a calculated one from the Alexandria database", "space_group": "Cmmm", "cell": {"a": 3.851, "b": 11.856, "c": 3.841}, "sites": [["Ta", "2a", 0, 0, 0], ["Ru", "2c", 0.5, 0, 0.5], ["Ru", "4i", 0, 0.326, 0], ["Ru", "4j", 0, 0.1722, 0.5]]}}, "notes_on_the_results": {"notes": ["Another structure of this formula, one from Alexandria in space group P-62m, lies 7 meV per atom below the crystal. That structure has a formation energy of −0.104 eV per atom and 14.2 Å³ per atom, and is listed with 6 atoms in its primitive cell. On its own mesh of k-points, that structure's gap is zero in r²SCAN.", "No lower state came from starting with parallel or opposed spins."]}, "run_times": {"relaxation_and_ground_state": ["The learned potential PET-MAD, first guess at the structure, which DFT may not use (6 atoms): 9 s on 4 vCPUs (AMD EPYC).", "r²SCAN single point, 21 runs: from 9 s (6 atoms, 378 k-points, light settings) to 41 s (12 atoms, 200 k-points, spin-polarised, light settings) on 4 vCPUs (Intel Xeon), summing to 6.8 min.", "r²SCAN relaxation (6 atoms, 480 k-points, 6 steps): 26 s on 4 vCPUs (Intel Xeon).", "r²SCAN single point with band energies (6 atoms, 540 k-points, bands at 375 k-points): 7 s on 16 vCPUs (Intel Xeon).", "r²SCAN single point with density of states (6 atoms, 256 k-points, 2,048-point k-mesh for the density of states): 22 s on 4 vCPUs (Intel Xeon).", "r²SCAN+SOC single point with density of states (6 atoms, 256 k-points, 2,048-point k-mesh for the density of states): 34 s on 16 vCPUs (Intel Xeon).", "Together these used 42 vCPU-minutes."]}}